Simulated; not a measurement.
{"formula": "Ca3Ta2O8", "space_group": "I4_1/a", "property": "electric field gradients and quadrupole couplings", "method": {"name": "r²SCAN", "program": "dft", "known_error": "In our tests on 74 crystals, 83 quadrupole couplings of various elements lay typically 10% from the measured ones, and within 25% four times in five, though small ones can be far off."}, "notes": ["The gradients are for atoms at rest. Vzz is the tensor's principal value of largest size. A coupling is the size of eQVzz/h, for the isotope's tabulated quadrupole moment Q (Stone, IAEA, INDC(NDS)-0833, 2021). A site's number counts its element's sites in the structure's order.", "Spin–orbit coupling is left out, which can move the gradients at and beside Ta. In our tests it moved some heavy elements' by next to nothing, and Bi's in Bi₂Se₃ by over half.", "The remaining notes are on the crystal's structure and ground state.", "In a wide-gap oxide of Ti, V, Nb, Ta, Mo or W, the gap in r²SCAN is typically 0 to 15% below the measured edge of absorption, by our tests."], "caution": "Some of these results are doubtful; see the notes after them.", "structure": {"origin_choice": 2, "cell": {"a": 11.668, "c": 10.036}, "sites": [["Ca", "4a", 0, 0.25, 0.125], ["Ca", "4b", 0, 0.25, 0.625], ["Ca", "16f", 0.128, 0.0488, 0.4001], ["Ta", "16f", 0.0806, 0.0565, 0.8742], ["O", "16f", 0.0397, 0.4019, 0.0099], ["O", "16f", 0.0393, 0.4375, 0.7452], ["O", "16f", 0.0546, 0.3869, 0.4437], ["O", "16f", 0.187, 0.4616, 0.2295]], "relaxed_in": "r²SCAN", "starting_structure": "a calculated one from the Materials Project"}, "values": {"sites": {"Ca1": {"Vzz_1e21_V_per_m2": 2.01, "asymmetry": 0.0, "isotope": "43Ca", "quadrupole_coupling_size_MHz": 1.98, "highest_NQR_line_MHz": 0.425}, "Ca2": {"Vzz_1e21_V_per_m2": -1.09, "asymmetry": 0.0, "isotope": "43Ca", "quadrupole_coupling_size_MHz": 1.07, "highest_NQR_line_MHz": 0.23}, "Ca3": {"Vzz_1e21_V_per_m2": -4.27, "asymmetry": 0.69, "isotope": "43Ca", "quadrupole_coupling_size_MHz": 4.21, "highest_NQR_line_MHz": 0.856}, "Ta": {"Vzz_1e21_V_per_m2": 21.9, "asymmetry": 0.41, "isotope": "181Ta", "quadrupole_coupling_size_MHz": 1678, "highest_NQR_line_MHz": 353}, "O1": {"Vzz_1e21_V_per_m2": 2.15, "asymmetry": 0.68, "Vzz_axis": "at 41° to its shortest bond (to Ta)", "isotope": "17O", "quadrupole_coupling_size_MHz": 1.33, "highest_NQR_line_MHz": 0.372}, "O2": {"Vzz_1e21_V_per_m2": 1.54, "asymmetry": 0.52, "Vzz_axis": "at 57° to its shortest bond (to Ta)", "isotope": "17O", "quadrupole_coupling_size_MHz": 0.954, "highest_NQR_line_MHz": 0.273}, "O3": {"Vzz_1e21_V_per_m2": -2.4, "asymmetry": 0.97, "isotope": "17O", "quadrupole_coupling_size_MHz": 1.48, "highest_NQR_line_MHz": 0.394}, "O4": {"Vzz_1e21_V_per_m2": -2.39, "asymmetry": 0.2, "Vzz_axis": "at 71° to its shortest bond (to Ta)", "isotope": "17O", "quadrupole_coupling_size_MHz": 1.48, "highest_NQR_line_MHz": 0.44}}}, "ground_state": {"method": "r²SCAN", "program": "dft", "energy_above_hull_meV_per_atom": 25, "magnetic_order": "none"}, "notes_on_the_results": {"notes": ["By Löwdin's projections, O1's p orbital along the axis of Vzz holds 1.66 electrons, and the two across it 1.69 each on average; O3's p orbital along the axis of Vzz holds 1.68 electrons, and the two across it 1.64 each on average; O4's p orbital along the axis of Vzz holds 1.71 electrons, and the two across it 1.65 each on average. These counts move charge from anions to cations, so they compare only between sites with like neighbours, and to about 0.03 electron. In our tests an imbalance of under 0.2 electron followed the gradient poorly.", "Where the asymmetry is near 1, Vzz's sign and axis say little.", "The remaining notes are on the crystal's structure and ground state.", "Learned potentials relaxed some other structures of this formula and put them higher, and DFT didn't calculate them, so one may still be lower."]}, "run_times": {"this_property": ["r²SCAN single point with electric field gradients (52 atoms, 4×4×4 k-mesh): 23 s on 16 vCPUs (AMD EPYC).", "r²SCAN single point (52 atoms, 4×4×4 k-mesh): 30 s on 16 vCPUs (AMD EPYC).", "Together these used 14 vCPU-minutes."]}}